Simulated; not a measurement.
{"formula": "Sc2W3O12", "space_group": "Pbcn", "property": "pair of antisites", "of": {"defect": "Sc and W on each other's sites", "charge": 0}, "method": {"name": "r²SCAN supercell, relaxed in a fixed cell", "program": "dft", "known_error": "It wasn't checked against measurement; in our tests larger cells changed it by up to 0.52 eV, and may change it by more where the two atoms aren't neighbours or leave their sites."}, "notes": ["Two nearby atoms of unlike elements, from among Sc and W, were exchanged in a supercell of 136 atoms that repeats every 13.7 Å, and all atoms were relaxed in the fixed cell.", "Only the neutral defect was calculated, though in a crystal with a gap a charged one may cost less.", "An element's sites are numbered in the order in which the structure lists them.", "The values leave out spin–orbit coupling.", "The remaining notes are on the crystal's structure and ground state.", "In a wide-gap oxide of Ti, V, Nb, Ta, Mo or W, the gap in r²SCAN is typically 0 to 15% below the measured edge of absorption, by our tests."], "values": {"energy_to_exchange_two_nearby_atoms_eV": 4.5}, "structure": {"cell": {"a": 13.365, "b": 9.621, "c": 9.718}, "sites": [["Sc", "8d", 0.119, 0.2493, 0.0342], ["W", "4c", 0, 0.9755, 0.25], ["W", "8d", 0.1444, 0.3959, 0.3809], ["O", "8d", 0.0275, 0.3216, 0.4247], ["O", "8d", 0.0604, 0.1301, 0.8742], ["O", "8d", 0.0904, 0.0828, 0.1689], ["O", "8d", 0.1397, 0.4219, 0.9081], ["O", "8d", 0.1692, 0.3634, 0.2044], ["O", "8d", 0.2392, 0.3212, 0.4853]], "relaxed_in": "r²SCAN", "starting_structure": "a measured one from the Crystallography Open Database"}, "ground_state": {"method": "r²SCAN", "program": "dft", "energy_above_hull_meV_per_atom": 0, "magnetic_order": "none"}, "notes_on_the_results": {"notes": ["The cheapest pair is Sc–W2 (3.67 Å), whose exchange takes 4.50 eV.", "The mean distance to the atoms that were nearest to each site goes from 2.09 to 1.93 Å with W on Sc's site (6 O, which end at 1.76 to 2.05 Å) and from 1.77 to 2.01 Å with Sc on W2's site (4 O, which end at 1.87 to 2.15 Å). The distances that shorten by 0.4 Å or more, to under 3.6 Å, are 1 O–W from 3.75 to 2.01 Å, 1 Sc–W from 3.72 to 3.13 Å, 1 O–W from 4.05 to 3.47 Å, 1 O–O from 2.93 to 2.51 Å, 1 O–O from 3.49 to 2.55 Å, 1 O–O from 4.39 to 3.00 Å and 2 more, which may include new bonds. In all, 2 O move by 0.7 to 1.3 Å.", "The crystal's gap in r²SCAN is 4.61 eV, and the swap leaves 8.0 electrons in it, about 0.8 eV above the valence band (from 0.6 to 1.1 eV in this cell), and 2.0 empty states in it, about 3.2 eV above the valence band, and 2.0 empty states in it, about 3.6 eV above the valence band, and 2.0 empty states in it, about 4.1 eV above the valence band. Further filled levels lie up to about 0.2 eV above the valence band.", "A learned potential (PET-OMat) finds the crystal itself ready to distort, which may be its own error, so DFT started from the undistorted crystal. Other minima weren't looked for, and one may be lower. Also relaxed: Sc–W1 (3.72 Å), 0.06 eV higher; Sc–W2 (3.88 Å), 0.81 eV higher; Sc–W2 (3.74 Å), 0.83 eV higher; Sc–W1 (3.85 Å), 0.90 eV higher; Sc–W2 (3.76 Å), 1.03 eV higher."]}, "run_times": {"this_property": ["The learned potential PET-OMat, relaxations of a supercell with an antisite pair (136 atoms, 6 defect positions): 3.7 min on 16 vCPUs (Intel Xeon).", "r²SCAN relaxation in a fixed cell, 7 runs (136 atoms, 4 k-points): from 1.7 min (8 steps) to 3.2 min (15 steps) on 16 vCPUs (AMD EPYC), summing to 18 min.", "r²SCAN single point, 16 runs: from 20 s (68 atoms, 8 k-points) to 2.1 min (136 atoms, 4 k-points, spin-polarised) on 16 vCPUs (AMD EPYC), summing to 25 min.", "Together these used 12 vCPU-hours.", "Its runs, timed or not, include those on the perfect crystal."]}}